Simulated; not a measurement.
{"formula": "NaMgFe(SO4)3", "space_group": "R-3", "property": "Bader charges", "method": {"name": "r²SCAN+U (U = 2.5 eV on Fe), with Bader's analysis of the density", "program": "our DFT code", "known_error": "In our tests on over 100 crystals, our DFT code's and VASP's mean charges of an element differed by 0.01 e in the median, and by about 0.3 e at most, in perchlorates, where our DFT code's match a calculation with all the electrons."}, "notes": ["Sites are numbered by element in the order of the structure's list, and are given only where an element's atoms differ by 0.05 e or more.", "A Bader charge is not an oxidation state: in a salt it's usually smaller, and in an alloy it also counts how the atoms share the space.", "Our own script averages the atoms' charges, and gives any maximum of the density on a bond between two like atoms of a non-metal or metalloid to those atoms.", "The remaining notes are on the crystal's structure and ground state.", "In our tests on oxides, the gap in r²SCAN with a U missed measured ones by 0.5 eV on average, and was about as often too wide as too narrow.", "r²SCAN+U can choose the wrong magnetic order, or give one to a crystal that really has none."], "values": {"mean_charges_e": {"Na": 0.91, "Mg": 1.8, "Fe": 2.09, "S": 4.15, "O": -1.44}, "charges_of_unlike_sites_e": {"O1": -1.47, "O2": -1.46, "O3": -1.41, "O4": -1.41}, "mean_basin_volumes_Å3": {"Na": 9.3, "Mg": 4.6, "Fe": 7.5, "S": 3.4, "O": 16.1}}, "structure": {"cell": {"a": 8.557, "c": 21.843}, "sites": [["Na", "3a", 0, 0, 0], ["Na", "3b", 0, 0, 0.5], ["Mg", "6c", 0, 0, 0.1456], ["Fe", "6c", 0, 0, 0.3524], ["S", "18f", -0.0012, 0.2934, 0.7498], ["O", "18f", 0.0194, 0.8109, 0.1955], ["O", "18f", 0.0262, 0.83, 0.9164], ["O", "18f", 0.015, 0.1869, 0.4136], ["O", "18f", 0.0037, 0.1993, 0.6933]], "relaxed_in": "r²SCAN+U (U = 2.5 eV on Fe)", "starting_structure": "a calculated one from the Materials Project"}, "ground_state": {"method": "r²SCAN+U", "program": "our DFT code", "energy_above_hull_meV_per_atom": 0, "magnetic_order": "antiferromagnetic"}, "notes_on_the_results": {"notes": ["The basins leave out 2% of the cell, where the density is under 0.001 electrons per bohr³."]}, "run_times": {"this_property": ["Our DFT code, r²SCAN+U single point with Bader charges (36 atoms, 98 k-points, spin-polarised): 2.7 min on 16 vCPUs (Intel Xeon)."]}}